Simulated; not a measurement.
{"formula": "Ba5Pd6", "space_group": "Cmmm", "property": "plasma frequency and Fermi velocity", "method": {"name": "r²SCAN", "program": "The DFT code and BoltzTraP2 26.3.1", "known_error": "In our tests on 28 metals, its plasma frequencies missed the measured ones by 13% in the median and were mostly too high, most of all in the magnets Fe and FeSn, at 1.7 and 2.6 times the measured."}, "notes": ["BoltzTraP2 interpolated the bands from 2035 irreducible k-points. The sums over the Fermi surface are at 300 K, without spin–orbit coupling. The plasma frequency is Drude's, unscreened. All electrons are taken to have one mean free path λ, which isn't calculated. Correlations that make electrons heavier are left out."], "values": {"plasma_frequency_eV": 1.66, "rms_fermi_velocity_1e5_m_per_s": 4.3, "resistivity_times_mean_free_path_1e-16_ohm_m2": 82.8, "lowest_plasma_frequency_eV": 1.25, "highest_plasma_frequency_eV": 2.22, "resistivity_times_mean_free_path_along_best_axis_1e-16_ohm_m2": 50.5, "resistivity_times_mean_free_path_along_worst_axis_1e-16_ohm_m2": 131}, "structure": {"cell": {"a": 4.632, "b": 31.028, "c": 4.483}, "sites": [["Ba", "2a", 0, 0, 0], ["Ba", "4i", 0, 0.3871, 0], ["Ba", "4j", 0, 0.1971, 0.5], ["Pd", "4i", 0, 0.2758, 0], ["Pd", "4j", 0, 0.087, 0.5], ["Pd", "4j", 0, 0.4579, 0.5]], "relaxed_in": "r²SCAN", "starting_structure": "a calculated one from the Alexandria database"}, "ground_state": {"method": "r²SCAN", "program": "dft", "energy_above_hull_meV_per_atom": 38, "magnetic_order": "none"}, "notes_on_the_results": {"notes": ["The plasma frequency is 2.22 eV along a, 1.34 along b and 1.25 along c, with a root mean square of 1.66. On their own k-mesh, these sums have 0.17 states per eV and atom at the Fermi level.", "The resistivity times λ is 50.5 × 10⁻¹⁶ Ω m² along a, 114 along b and 131 along c, with a harmonic mean of 82.8."]}, "run_times": {"this_property": ["r²SCAN single point with band energies, 10 runs (11 atoms, 140 k-points): from 11 s (bands at 144 k-points) to 57 s (bands at 1,018 k-points) on 16 vCPUs (AMD EPYC), summing to 5.8 min.", "BoltzTraP2, band interpolation and Boltzmann transport, 5 runs (11 atoms, 5 bands): from 3 s (60 irreducible k-points) to 29 s (2,035 irreducible k-points) on 4 vCPUs (AMD EPYC), summing to 44 s.", "Together these used 96 vCPU-minutes."]}}